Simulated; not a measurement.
{"guest": "C", "face": "NiSi₂(111)", "about": "C in place of Si, from the face inwards. That bears on whether it gathers at the face of a growing film of NiSi2, or is buried in it. The face was cut from the crystal with a = 5.44 Å, with Si outermost.", "method": "Plane-wave PAW DFT in VASP 6.6.1, with its usual datasets at 450 eV. rev-vdW-DF2 made the structures, from the proposals of the learned potential PET-MAD. RPBE, BEEF-vdW and r²SCAN+rVV10 are single points on those, with all lengths scaled to each one's own lattice. The face is an ideal one, in a small cell with no other defect, and energies are electronic unless they say otherwise. The slab is Ni16Si32, 10.9 Å thick with its lowest 16 atoms held, in a cell of 0.51 nm² by 24.5 Å. Its k-mesh is 3×3 for structures and 5×5 for energies, which are extrapolated from a Gaussian smearing of 0.2 eV, and have a dipole correction. The slab's runs have no spin, and each state was tested for a magnet from one start in rev-vdW-DF2. Against rev-vdW-DF2's, lengths are +0.8% in RPBE, +0.3% in BEEF-vdW, -1.0% in r²SCAN+rVV10. The guest is counted from CH4 less 2 H2, in the gas, and the atom that it replaces from solid Si, which needn't be in equilibrium with this compound.", "search": "One Si atom was replaced in each of 4 of its planes. At each site, PET-MAD relaxed 32 starts up to 1.5 Å off the site, and DFT the lowest one or two that stayed within 2.4 Å of it and left the other atoms on theirs. Any structure in which whole planes of the film had slid was set aside, even if lower, since these values are for the unfaulted film. The guest may be lower between the atoms, on top of the face, or where a neighbour has filled the site, none of which is sought here, and nor is any barrier.", "known_errors": ["Our check against measurements, mostly quoted ones, had only lone atoms in pure metals, with no halogen and only two on a lattice site. It added the interstitials' zero-point energies. For the deepest H's energy against the enthalpy of solution in the bulk, in 14 cases (H), rev-vdW-DF2 was off by a mean 0.11 eV (24% of their mean size), and by 21% in the changes between them, which met our mark. The first figure is 42% in RPBE, 52% in BEEF-vdW and 23% in r²SCAN+rVV10. For the face's state against the deepest, beside the enthalpy of segregation, in 15 cases (C, S, Si and H), rev-vdW-DF2 was off by a mean 0.29 eV (23% of their mean size), and by 56% in the changes between them, which missed our mark. The first figure is 25% in RPBE, 25% in BEEF-vdW and 30% in r²SCAN+rVV10. Those on a lattice site were off by 0.70 eV (50%) and 0.75 eV (79%), against measurements that we had marked beforehand as weak.", "In random samples, the differences between a case's states and tops moved by a mean 0.01 eV (1% of their mean size) and at most 0.10 eV, in 174 cases, with two more k-points each way in rev-vdW-DF2. Lone atoms' formation energies then moved by a mean 0.01 eV (1% of their mean size) and at most 0.14 eV, in 171 cases. The Bader charges' grid wasn't tested.", "Our DFT code, a second code with its own datasets, differed on the energies between states and tops by a mean 0.02 eV (1% of their mean size) and at most 0.14 eV, in 122 cases, and in r²SCAN+rVV10 by a mean 0.02 eV (1% of their mean size) and at most 0.15 eV, in 122 cases. It didn't repeat the formation energies.", "On lattice sites, a larger slab moved those differences in rev-vdW-DF2 by a mean 0.11 eV (13% of their mean size) and at most 0.53 eV, in 18 cases, and the formation energies by a mean 0.09 eV (5% of their mean size) and at most 0.59 eV, in 20 cases.", "Between the atoms, a larger slab moved those differences in rev-vdW-DF2 by a mean 0.08 eV (4% of their mean size) and at most 0.37 eV, in 9 cases, and the formation energies by a mean 0.05 eV (4% of their mean size) and at most 0.20 eV, in 9 cases.", "With three times the starts, on the same potential, 1 of 119 states and 1 of 15 tops were new or over 0.05 eV lower."], "sites": [{"site_under_the_outermost_atoms_Å": 0.0, "the_guest_lies": "beside or over the vacancy, rather than in it", "formation_energy_eV": {"rev-vdW-DF2": 4.3, "RPBE": 4.55, "BEEF-vdW": 4.27, "r²SCAN+rVV10": 4.73, "range": "0.46 eV, 10% of their mean size", "signs": "agree"}, "energy_over_that_at_4.6_Å_eV": {"rev-vdW-DF2": -0.53, "RPBE": -0.63, "BEEF-vdW": -0.59, "r²SCAN+rVV10": -0.58, "range": "0.10 eV, 17% of their mean size", "signs": "agree"}, "in_rev-vdW-DF2": {"move_off_the_site_Å": 0.8, "height_over_the_clean_face's_outermost_atoms_Å": -0.69, "nearest_neighbours_Å": {"Si": [1.96, 2.04], "Ni": [1.98, 1.99]}, "bader_charge_e": -1.36, "largest_move_of_a_film_atom_Å": 0.43, "it_and_its_neighbours_Å": "C 0.00 0.00 -0.69; Si 1.29 -1.33 -1.32; Ni 1.78 0.88 -0.70; Ni -1.91 0.54 -0.78; Si -0.20 1.88 -1.45"}}, {"site_under_the_outermost_atoms_Å": 1.4, "the_guest_lies": "beside or over the vacancy, rather than in it", "formation_energy_eV": {"rev-vdW-DF2": 4.7, "RPBE": 4.93, "BEEF-vdW": 4.66, "r²SCAN+rVV10": 5.13, "range": "0.47 eV, 10% of their mean size", "signs": "agree"}, "energy_over_that_at_4.6_Å_eV": {"rev-vdW-DF2": -0.12, "RPBE": -0.25, "BEEF-vdW": -0.21, "r²SCAN+rVV10": -0.18, "range": "0.13 eV, 68% of their mean size", "signs": "agree"}, "in_rev-vdW-DF2": {"move_off_the_site_Å": 2.35, "height_over_the_clean_face's_outermost_atoms_Å": 0.61, "nearest_neighbours_Å": {"Si": [1.82, 1.82], "Ni": [1.89]}, "bader_charge_e": -1.69, "largest_move_of_a_film_atom_Å": 0.27, "it_and_its_neighbours_Å": "C 0.00 0.00 0.61; Si 0.73 1.61 0.17; Si -1.03 -1.44 0.17; Ni 1.08 -0.62 -0.81"}}, {"site_under_the_outermost_atoms_Å": 3.0, "the_guest_lies": "beside or over the vacancy, rather than in it", "formation_energy_eV": {"rev-vdW-DF2": 4.76, "RPBE": 5.06, "BEEF-vdW": 4.76, "r²SCAN+rVV10": 5.27, "range": "0.51 eV, 10% of their mean size", "signs": "agree"}, "energy_over_that_at_4.6_Å_eV": {"rev-vdW-DF2": -0.07, "RPBE": -0.12, "BEEF-vdW": -0.11, "r²SCAN+rVV10": -0.04, "range": "0.08 eV, of values near zero", "signs": "agree"}, "in_rev-vdW-DF2": {"move_off_the_site_Å": 1.51, "height_over_the_clean_face's_outermost_atoms_Å": -2.05, "nearest_neighbours_Å": {"Si": [1.91, 1.91, 2.12], "Ni": [1.98, 2.12]}, "bader_charge_e": -1.8, "largest_move_of_a_film_atom_Å": 0.56, "it_and_its_neighbours_Å": "C 0.00 0.00 -2.05; Si -0.87 -1.57 -1.39; Si 0.93 1.64 -1.73; Ni -1.04 0.71 -0.52; Si 1.05 -0.40 -0.26; Ni -0.58 -1.19 -3.70"}}, {"site_under_the_outermost_atoms_Å": 4.6, "the_guest_lies": "beside or over the vacancy, rather than in it", "formation_energy_eV": {"rev-vdW-DF2": 4.83, "RPBE": 5.18, "BEEF-vdW": 4.87, "r²SCAN+rVV10": 5.32, "range": "0.49 eV, 10% of their mean size", "signs": "agree"}, "in_rev-vdW-DF2": {"move_off_the_site_Å": 0.96, "height_over_the_clean_face's_outermost_atoms_Å": -4.84, "nearest_neighbours_Å": {"Si": [1.92, 1.96], "Ni": [2.14, 2.18, 2.32]}, "bader_charge_e": -1.49, "largest_move_of_a_film_atom_Å": 0.41, "it_and_its_neighbours_Å": "C 0.00 0.00 -4.84; Si 0.47 1.38 -6.10; Si -1.12 0.51 -3.32; Ni 0.83 1.69 -3.82; Ni -1.08 -1.68 -3.98; Ni 0.54 -0.80 -6.96"}}], "doubts": ["Some of these results are doubtful; see the notes after them."], "notes_on_the_results": {"doubts": ["The state at 1.4 Å isn't the lowest that was found. A structure with one of the film's atoms moved by over 1.5 Å lies 0.63 eV lower, in rev-vdW-DF2 on the structures' mesh, and such structures weren't sought for themselves.", "The state at 3.0 Å has a whole plane of the film shifted sideways by 0.3 Å, so its energy may depend on the slab's size.", "The state at 4.6 Å has a whole plane of the film shifted sideways by 0.3 Å, so its energy may depend on the slab's size."]}, "run_times": ["rev-vdW-DF2 single points on a crystal at several volumes in VASP, 2 runs (2 to 3 atoms): 395 to 471 s each on 16 vCPUs (AMD EPYC).", "RPBE single points on a crystal at several volumes in VASP, 2 runs (2 to 3 atoms): 23 to 51 s each on 16 vCPUs (AMD EPYC).", "BEEF-vdW single points on a crystal at several volumes in VASP, 2 runs (2 to 3 atoms): 395 to 430 s each on 16 vCPUs (AMD EPYC).", "r²SCAN+rVV10 single points on a crystal at several volumes in VASP, 2 runs (2 to 3 atoms): 172 to 367 s each on 16 vCPUs (AMD EPYC).", "a search with the learned potential PET-MAD, 5 runs (48 atoms): 31 to 85 s each on 16 vCPUs (AMD EPYC).", "rev-vdW-DF2 relaxation of a slab in VASP, with the learned potential PET-MAD choosing the steps, 11 runs (48 atoms): 245 to 1,003 s each on 16 vCPUs (AMD EPYC, Intel Xeon).", "rev-vdW-DF2 single point on a slab in VASP, with Bader's charges by critic2, 8 runs (48 atoms): 266 to 565 s each on 16 vCPUs (AMD EPYC, Intel Xeon).", "RPBE, BEEF-vdW and r²SCAN+rVV10 single points on a slab in VASP, 5 runs (48 atoms): 1,206 to 2,044 s each on 16 vCPUs (AMD EPYC, Intel Xeon).", "rev-vdW-DF2 test for spin in VASP, 5 runs (48 atoms): 598 to 775 s each on 16 vCPUs (AMD EPYC).", "rev-vdW-DF2 relaxation of a molecule, and its single points in four functionals, in VASP, 2 runs (2 to 5 atoms): 132 to 153 s each on 16 vCPUs (AMD EPYC)."]}